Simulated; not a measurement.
{"formula": "SrCa2Cl6", "space_group": "P-31m", "property": "electric field gradients and quadrupole couplings", "method": {"name": "r²SCAN+rVV10", "program": "dft", "known_error": "In our tests on 74 crystals, 83 quadrupole couplings of various elements lay typically 10% from the measured ones, and within 25% four times in five, though small ones can be far off."}, "notes": ["The gradients are for atoms at rest. Vzz is the tensor's principal value of largest size. A coupling is the size of eQVzz/h, for the isotope's tabulated quadrupole moment Q (Stone, IAEA, INDC(NDS)-0833, 2021).", "The remaining notes are on the crystal's structure and ground state.", "The gap of a halide in r²SCAN+rVV10 is typically 25 to 35% too narrow, by our tests."], "values": {"sites": {"Sr": {"Vzz_1e21_V_per_m2": 0.97, "asymmetry": 0.0, "isotope": "87Sr", "quadrupole_coupling_size_MHz": 7.13, "highest_NQR_line_MHz": 1.19}, "Ca": {"Vzz_1e21_V_per_m2": 0.46, "asymmetry": 0.0, "isotope": "43Ca", "quadrupole_coupling_size_MHz": 0.453, "highest_NQR_line_MHz": 0.097}, "Cl": {"Vzz_1e21_V_per_m2": -4.0, "asymmetry": 0.59, "Vzz_axis": "at 81° to its shortest bond (to Ca)", "isotope": "35Cl", "quadrupole_coupling_size_MHz": 7.9, "highest_NQR_line_MHz": 4.17}}}, "structure": {"cell": {"a": 6.973, "c": 6.171}, "sites": [["Sr", "1a", 0, 0, 0], ["Ca", "2d", "1/3", "2/3", 0.5], ["Cl", "6k", 0.3482, 0, 0.2573]], "relaxed_in": "r²SCAN+rVV10", "starting_structure": "a calculated one, made by putting other elements into a structure from the Materials Project or the Crystallography Open Database and relaxing it with the learned potential PET-OMat"}, "ground_state": {"method": "r²SCAN+rVV10", "program": "dft", "energy_above_hull_meV_per_atom": 31, "magnetic_order": "none"}, "notes_on_the_results": {"notes": ["By Löwdin's projections, Cl's p orbital along the axis of Vzz holds 1.89 electrons, and the two across it 1.82 each on average. These counts move charge from anions to cations, so they compare only between sites with like neighbours, and to about 0.03 electron. In our tests an imbalance of under 0.2 electron followed the gradient poorly."]}, "run_times": {"this_property": ["r²SCAN+rVV10 single point with electric field gradients (9 atoms, 150 k-points): 12 s on 4 vCPUs (Intel Xeon).", "r²SCAN+rVV10 single point (9 atoms, 150 k-points): 23 s on 4 vCPUs (Intel Xeon).", "Together these used 2.3 vCPU-minutes."]}}